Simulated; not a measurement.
{"formula": "CuHg2AlSe4", "space_group": "I-4", "property": "point defect", "of": {"defect": "interstitial H"}, "method": {"name": "HSE06 supercell at one k-point, with the atoms held where r²SCAN+rVV10 left them after a search in PBEsol, and corrected for its size", "program": "VASP 6.6.1, with our DFT code for the band gap and the permittivities, and pydefect 0.10.1 for the correction", "known_error": "Hydrogen's levels were 0.09 eV from measured ones on average in eight semiconductors."}, "notes": ["Charges from +1 to −1 were calculated, in a supercell of 48 atoms whose images lie 10.9 Å apart. There, at one mean-value k-point, away from Γ, VASP relaxed eleven defect structures with PBEsol, and then, with r²SCAN+rVV10, the best at each charge that the defect held. A relaxation stops, often at its first step in the second functional, once it is predicted to gain under 4 meV more in the first or 8 meV in the second, and that gain is counted. One that runs out of steps may have up to 50 meV left. The size correction (after Kumagai and Oba) uses a static permittivity of 16.1 to 18.8 by axis, from our DFT code's perturbation theory with r²SCAN. That functional gives this crystal a direct gap of only 0.18 eV, so the permittivity is a rough one, from a coarse k-mesh that avoids the points of high symmetry.", "A shallow level's depth isn't the hybrid's own, since the model takes its mass and permittivity from the study in r²SCAN.", "The remaining notes are on the crystal's structure and ground state.", "r²SCAN+rVV10 puts Cu's and Ag's filled d levels too high, so such a compound's gap is typically 0.6 to 1.1 eV too narrow, and can close."], "caution": "Some of these results are doubtful; see the notes after them.", "structure": {"cell": {"a": 5.887, "c": 11.466}, "sites": [["Cu", "2a", 0, 0, 0], ["Hg", "2b", 0, 0, 0.5], ["Hg", "2c", 0, 0.5, 0.25], ["Al", "2d", 0, 0.5, 0.75], ["Se", "8g", 0.21, 0.2506, 0.8758]], "relaxed_in": "r²SCAN+rVV10", "starting_structure": "a calculated one from the Alexandria database"}, "values": {"host_band_gap_eV": 0.87, "stable_charges": [1, 0], "transition_levels": [{"charges": "+1/0", "above_valence_band_eV": 0.87, "below_conduction_band_eV": 0.0, "kind": "shallow donor"}]}, "ground_state": {"method": "r²SCAN+rVV10", "program": "our DFT code", "energy_above_hull_meV_per_atom": 7, "magnetic_order": "none"}, "notes_on_the_results": {"notes": ["VASP then ran HSE06 on two of the defect's structures and on the perfect cell, with the atoms held. Those are the states that were stable in r²SCAN or might become so, and the hybrid hasn't tested any other charge. The valence-band top is the perfect cell's highest level, moved by r²SCAN's step from its k-point to the true top, and the gap of 0.9 eV is HSE06's by our DFT code. These values leave out spin–orbit coupling, which narrows the ground state's gap by 0.05 eV.", "As the Fermi level rises through the gap, the defect's charge goes from +1 to 0. (+1/0) is shallow: no deeper state of its electron was found, and a hydrogen-like model with a calculated band mass of 0.075 free-electron masses binds it by under 0.01 eV. No negative state was found to be stable in the gap.", "Counting from the valence-band top, the study from r²SCAN+rVV10's energies, in the same gap, has (+1/0) shallow, under 0.01 eV from the conduction-band bottom by a hydrogen-like model.", "At a charge of +1, it has 1 Se at 1.54 Å and 1 Cu at 1.82 Å.", "In HSE06 some of the charge is in a band at a charge of 0, so that state is left out.", "These further numbers aren't settled. A state at a charge of 0 isn't counted, since some of the charge is in a band. If it is counted, then by HSE06's own states, at +1 and 0, (+1/0) lies 1.00 eV inside the conduction band. The energy of so spread an electron depends on the cell. At its one k-point, the perfect crystal's lowest empty level lies 1.19 eV above the conduction-band bottom, and the electron gains up to 0.11 eV by exchange with itself.", "Only its likeliest places were calculated, so a lower one may have been missed. With so narrow a gap in r²SCAN the bands are far from parabolic, so the band mass is rough, and so is a shallow level's depth. Only the nearest neighbours are listed, so longer bonds may be left out."]}, "run_times": {"this_property": ["Our DFT code, r²SCAN single point, 2 runs (8 atoms): 8 s (4×4×4 k-mesh) and 17 s (200 k-points) on 4 vCPUs (AMD EPYC).", "Our DFT code, r²SCAN single point with band energies, 4 runs (8 atoms): from 13 s (128 k-points, bands at 3 k-points) to 29 s (128 k-points, bands at 97 k-points) on 4 vCPUs (AMD EPYC), summing to 69 s.", "Our DFT code, HSE06 single point with band energies, 2 runs (8 atoms, 75 k-points): 59 s (bands at 1 k-point) and 81 s (bands at 3 k-points) on 16 vCPUs (AMD EPYC).", "Our DFT code, HSE06 single point (8 atoms, 75 k-points): 58 s on 16 vCPUs (AMD EPYC).", "Our DFT code, r²SCAN DFPT permittivity and Born charges with their ground state (8 atoms, 4×4×4 k-mesh): 3.1 min on 16 vCPUs (AMD EPYC).", "Our DFT code, r²SCAN DFPT Γ-point phonons with their ground state (8 atoms, 4×4×4 k-mesh): 12 min on 16 vCPUs (AMD EPYC).", "pydefect, finite-size charge corrections, 12 runs: 2 to 3 s each on 4 vCPUs, summing to 26 s.", "Its runs, timed or not, include those on the perfect crystal, and the semilocal search for the defect's structures."]}}